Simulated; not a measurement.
{"formula": "C14H18N4O2S2Si", "space_group": "C2", "property": "effective masses", "method": {"name": "r²SCAN+rVV10 without spin–orbit coupling or phonons, as the bare bands' conductivity masses, averaged over each edge's carriers at 300 K", "program": "The DFT code and BoltzTraP2 26.3.1"}, "notes": ["A carrier's mass is the harmonic mean over directions.", "The distance to the next band is the least at one k-point, among the states within 0.1 eV of the edge.", "Coordinates of k are in the reciprocal axes of the conventional cell.", "The remaining notes are on the crystal's structure and ground state.", "In a crystal of molecules, the gap in r²SCAN+rVV10 was typically 35 to 45% narrower than by G₀W₀ in our tests."], "caution": "Some of these results are doubtful; see the notes after them.", "values": {"electron_mass_mₑ": 3.0, "electron_masses_by_direction_mₑ": {"along b": 1.7, "at 4° from c": 2.6, "at 4° from the normal to the bc plane": 25}, "electron_density_of_states_mass_mₑ": 6.0, "effective_density_of_conduction_states_at_300_K_per_cm3": 3.7e+20, "conduction_bottom_at": "zone-boundary point k = (0.5, 0.5, −0.5)", "distance_to_the_next_conduction_band_eV": 0.3, "hole_mass_mₑ": 4.1, "hole_masses_by_direction_mₑ": {"at 2° from c": 1.6, "at 2° from the normal to the bc plane": 17, "along b": 27}, "hole_density_of_states_mass_mₑ": 7.9, "effective_density_of_valence_states_at_300_K_per_cm3": 5.6e+20, "valence_top_at": "zone-boundary point k = (1, 0, −0.5)", "distance_to_the_next_valence_band_eV": 0.25}, "structure": {"cell": {"a": 13.348, "b": 8.528, "c": 8.763, "beta": 122.83}, "sites": [["N", "4c", 0.0573, 0, 0.9216], ["N", "4c", 0.1398, 0.8386, 0.2256], ["H", "4c", 0.0324, 0.4769, 0.6855], ["H", "4c", 0.0477, 0.2485, 0.905], ["H", "4c", 0.0489, 0.2031, 0.6667], ["H", "4c", 0.1318, 0.8309, 0.654], ["H", "4c", 0.1353, 0.1694, 0.127], ["H", "4c", 0.1526, 0.5582, 0.679], ["H", "4c", 0.155, 0.0884, 0.6531], ["H", "4c", 0.1767, 0.4758, 0.8838], ["H", "4c", 0.1973, 0.1914, 0.8539], ["Si", "2a", 0, 0.8374, 0], ["C", "4c", 0.054, 0.1532, 0.9924], ["C", "4c", 0.0899, 0.697, 0.8149], ["C", "4c", 0.0924, 0.9845, 0.8081], ["C", "4c", 0.103, 0.8356, 0.7478], ["C", "4c", 0.1154, 0.5438, 0.7622], ["C", "4c", 0.1253, 0.1244, 0.7414], ["C", "4c", 0.2135, 0.8535, 0.381], ["O", "4c", 0.0576, 0.6881, 0.9307], ["S", "4c", 0.1843, 0.3763, 0.4093]], "relaxed_in": "r²SCAN+rVV10", "starting_structure": "a measured one from the Crystallography Open Database"}, "ground_state": {"method": "r²SCAN+rVV10", "program": "dft", "energy_above_hull_meV_per_atom": 208, "magnetic_order": "none"}, "notes_on_the_results": {"on_the_method": {"known_error": "We have no test on crystals of molecules or on bands as narrow as its holes', whose masses depend strongly on the functional, and whose real carriers often hop as small polarons."}}, "run_times": {"this_property": ["r²SCAN+rVV10 single point with band energies, 6 runs (41 atoms, 24 k-points): from 10 s (bands at 1 k-point) to 82 s (bands at 320 k-points) on 16 vCPUs, summing to 4.0 min.", "BoltzTraP2, band interpolation and Boltzmann transport (41 atoms, 4 bands, 461 irreducible k-points): 5 s on 4 vCPUs (AMD EPYC).", "Together these used 64 vCPU-minutes."]}}